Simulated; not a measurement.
{"formula": "Ag5Ga4", "space_group": "I4/mmm", "property": "Bader charges", "method": {"name": "r²SCAN, with Bader's analysis of the density", "program": "our DFT code", "known_error": "In our tests on over 100 crystals, our DFT code's and VASP's mean charges of an element differed by 0.01 e in the median, and by about 0.3 e at most, in perchlorates, where our DFT code's match a calculation with all the electrons."}, "notes": ["Sites are numbered by element in the order of the structure's list, and are given only where an element's atoms differ by 0.05 e or more.", "A Bader charge is not an oxidation state: in a salt it's usually smaller, and in an alloy it also counts how the atoms share the space.", "Our own script averages the atoms' charges, and gives any maximum of the density on a bond between two like atoms of a non-metal or metalloid to those atoms.", "Electrons between the atoms, as in an electride, count as an atom's unless the density has a maximum there."], "values": {"mean_charges_e": {"Ag": -0.09, "Ga": 0.11}, "charges_of_unlike_sites_e": {"Ag1": -0.01, "Ag2": -0.11}, "mean_basin_volumes_Å3": {"Ag": 17.7, "Ga": 16.9}}, "structure": {"cell": {"a": 10.14, "c": 3.038}, "sites": [["Ag", "2a", 0, 0, 0], ["Ag", "8h", 0.3343, 0.3343, 0], ["Ga", "8i", 0.3313, 0, 0]], "relaxed_in": "r²SCAN", "starting_structure": "a calculated one from the Alexandria database"}, "ground_state": {"method": "r²SCAN", "program": "our DFT code", "energy_above_hull_meV_per_atom": 101, "magnetic_order": "none"}, "notes_on_the_results": {"notes": ["The remaining notes are on the crystal's structure and ground state.", "Another structure of this formula, one from Alexandria in space group C2/m, lies 39 meV per atom below the crystal."]}, "run_times": {"this_property": ["Our DFT code, r²SCAN single point with Bader charges (9 atoms, 648 k-points): 43 s on 4 vCPUs (Intel Xeon)."]}}